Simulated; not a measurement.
{"formula": "Rb2Ga2Se3", "space_group": "C2/m", "property": "refractive index and optical absorption", "method": {"name": "r²SCAN+rVV10 by independent particles, moved to HSE06's gap, without excitons, local fields, phonons or spin–orbit coupling", "program": "dft", "known_error": "In our tests on 54 crystals with direct gaps over 1.2 eV, it missed the refractive index measured below the gap by 3% on average, while Abbe numbers were about a quarter too high, and absorption near the edge was often only half the measured."}, "notes": ["The onsets share the error of HSE06's gap. In our tests on 150 semiconductors to which it gave 1 to 4 eV, HSE06 missed the measured gap by 0.3 eV on average, and was up to about 1 eV too narrow in ionic ones.", "Coordinates of k are in the reciprocal axes of the conventional cell.", "The remaining notes are on the crystal's structure and ground state.", "The gap in r²SCAN+rVV10 is typically 20 to 30% too narrow, by our tests."], "caution": "Some of these results are doubtful; see the notes after them.", "values": {"refractive_index_at_long_wavelengths": 2.34, "electronic_permittivity": 5.46, "refractive_index_at_589_nm": 2.58, "refractive_index_at_589_nm_by_polarisation": {"along a": 2.52, "along b": 2.52, "perpendicular to the ab plane": 2.71}, "birefringence_at_long_wavelengths": 0.022, "birefringence_at_589_nm": 0.191, "abbe_number": null, "onset_of_direct_absorption_at_1_per_μm_eV": 2.09, "onset_above_band_gap_eV": 0.08, "onset_of_direct_absorption_at_10_per_μm_eV": 3.11, "direct_absorption_at_589_nm_per_μm": 1.1, "efficiency_of_an_ideal_solar_cell_0.5_μm_thick_by_direct_absorption_percent": 19.2}, "structure": {"cell": {"a": 7.174, "b": 12.398, "c": 9.566, "beta": 104.29}, "sites": [["Rb", "2a", 0, 0, 0], ["Rb", "2d", 0, 0.5, 0.5], ["Rb", "4g", 0, 0.3497, 0], ["Ga", "8j", 0.0428, 0.1689, 0.6315], ["Se", "4i", 0.2104, 0, 0.7314], ["Se", "8j", 0.2347, 0.1837, 0.2573]], "relaxed_in": "r²SCAN+rVV10", "starting_structure": "a calculated one, made by putting other elements into a structure from the Materials Project or the Crystallography Open Database and relaxing it with the learned potential PET-OMat"}, "ground_state": {"method": "r²SCAN+rVV10", "program": "dft", "energy_above_hull_meV_per_atom": 11, "magnetic_order": "none"}, "notes_on_the_results": {"notes": ["Every transition is moved up by 0.42 eV, which makes the least direct gap 2.01 eV, as in HSE06. That is also its band gap.", "The transition across r²SCAN+rVV10's least direct gap, at the zone-boundary point k = (0, 0, 0.5), is allowed: its Kane energy 2|p|²/m is 1.87 eV, as a mean over polarisations.", "Some polarisation reaches 1 per μm at 2.02 eV, and at 2.96 eV all of them do, a spread of 0.94 eV. The first polarisation lies perpendicular to the ab plane and the last along b, 90° apart.", "Up to 9 eV, the mean ε₂, smoothed by 0.1 eV, has peaks of 2.8 at 3.4 eV, 8.1 at 4.2 eV and 8.7 at 5.5 eV.", "Light of 589 nm lies above the direct gap, so the index there is the real part of a complex one, which we haven't tested and which can change fast with the wavelength. The mean index rises by 0.1481 from 656 to 486 nm, for an Abbe number of 10.7, which doesn't count, since the crystal absorbs at or near those wavelengths.", "Sunlight (AM1.5G) offers 14.4 mA/cm² above the band gap of 2.01 eV, of which a film 500 nm thick on a mirror, with no reflection at its front, absorbs 12.2. With only the radiative loss of a perfect absorber with that gap, a film's efficiency would be 19.2%."]}, "run_times": {"this_property": ["HSE06 single point with band energies (14 atoms, 24 k-points, bands at 2 k-points): 16 s on 16 vCPUs (AMD EPYC).", "r²SCAN+rVV10 single point with independent-particle optics (14 atoms, 45 k-points, 165 bands, k·p interpolation between the k-points): 2.3 min on 4 vCPUs (Intel Xeon).", "r²SCAN+rVV10 single point with independent-particle optics (14 atoms, 45 k-points, 1 k-point for the optics, 27 empty bands): 55 s on 4 vCPUs (Intel Xeon).", "Together these used 17 vCPU-minutes."]}}